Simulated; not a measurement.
{"series": "Knocking Ge, kicked with all its shared ligands, off Si₀.₅Ge₀.₅(100)-(2×1), with one H on each dimer atom, along the normal, after a modification (added O)", "what_changes": "the coverage, and with it the site", "about": "These values are gathered from the members' own records, and the series may have further members that aren't given here. A pair of members is compared in the methods that have both. The methods disagree on it if two put it in opposite orders, each by more than any stated margin, and it's otherwise too close to tell if one is within that margin. Signs are counted likewise. A percentage is null where the mean size is within the margin. Agreement between methods doesn't show that they're right.", "quantities": [{"quantity": "the frozen removal energy, in eV", "methods_and_checks": ["In VASP, on few k-points. The energy to take the kicked atoms far away with every atom frozen, theirs and the slab's, as single points on the r²SCAN structure. The slab and the free atoms are each neutral, and each the lowest that a few starting spins led to. The other methods start from r²SCAN's electronic states, and only rVV10 has long-range dispersion. Nothing relaxes, so it's more than a desorption energy. It can't be measured."], "members": [{"member": "8 in the cell, or 6.5 per nm²: GeHO from atom 69, with 3 bonds to Ge and Si", "r²SCAN": 8.43, "r²SCAN+rVV10": 8.66, "PBEsol": 8.29, "RPBE": 7.08, "HSE06": 8.55}, {"member": "16 in the cell, or 13.1 per nm²: GeHO from atom 85, with 3 bonds to Ge and Si", "note": "Its own record lists doubts.", "r²SCAN": 7.96, "r²SCAN+rVV10": 8.18, "PBEsol": 7.94, "RPBE": 6.72, "HSE06": 8.06}, {"member": "24 in the cell, or 19.6 per nm²: GeHO₂ from atom 48, with 3 bonds to O and Si", "r²SCAN": 13.88, "r²SCAN+rVV10": 14.15, "PBEsol": 13.25, "RPBE": 11.72, "HSE06": 14.18}], "agreement": {"margin": 0.1, "all methods": {"on_each_member's_sign": {"agree": 3, "disagree": 0}, "on_each_pair's_order": {"agree": 3, "disagree": 0}}, "r²SCAN+rVV10 against r²SCAN": {"on_each_member's_sign": {"agree": 3, "disagree": 0}, "on_each_pair's_order": {"agree": 3, "disagree": 0}, "mean_difference": 0.24, "mean_absolute_difference_as_percent_of_the_mean_size": 2.4, "mean_absolute_difference_in_changes_between_members_as_percent_of_their_mean_size": 0.8}, "PBEsol against r²SCAN": {"on_each_member's_sign": {"agree": 3, "disagree": 0}, "on_each_pair's_order": {"agree": 3, "disagree": 0}, "mean_difference": -0.263, "mean_absolute_difference_as_percent_of_the_mean_size": 2.6, "mean_absolute_difference_in_changes_between_members_as_percent_of_their_mean_size": 10.3}, "RPBE against r²SCAN": {"on_each_member's_sign": {"agree": 3, "disagree": 0}, "on_each_pair's_order": {"agree": 3, "disagree": 0}, "mean_difference": -1.58, "mean_absolute_difference_as_percent_of_the_mean_size": 15.7, "mean_absolute_difference_in_changes_between_members_as_percent_of_their_mean_size": 15.5}, "HSE06 against r²SCAN": {"on_each_member's_sign": {"agree": 3, "disagree": 0}, "on_each_pair's_order": {"agree": 3, "disagree": 0}, "mean_difference": 0.173, "mean_absolute_difference_as_percent_of_the_mean_size": 1.7, "mean_absolute_difference_in_changes_between_members_as_percent_of_their_mean_size": 3.4}}}]}